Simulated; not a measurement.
{"reaction": "SiH3(OEt) → SiH2 + EtOH", "what": "Reductive elimination of H–OEt from ethoxysilane, in the gas", "ligands": {"OEt": "ethoxo"}, "about": "Each species is calculated as one uncharged molecule in vacuum, in its lowest form found, whatever its form in a real solid, liquid or vapour. Molecules are chosen to fill series, and some have never been made.", "series": ["Reductive elimination of H–OEt from MH3(OEt), in the gas", "Reductive elimination of H–X from SiH3X, in the gas"], "method": {"program": "The DFT code, in Gaussian basis sets, with all electrons and scalar relativity (X2C).", "structures": "Shapes, conformers and spins were searched with the learned potential OrbMol-v2. The lowest few of each spin were then relaxed in PBE0-D3(BJ), which also gave the harmonic vibrations. That used x2c-TZVPPall on C and H, and the energies' basis on other atoms.", "energies": "Single points on those structures, each with a search for lower electronic states, in x2c-TZVPPall (quadruple zeta from K on) with added diffuse functions, and with no counterpoise correction. Open shells are unrestricted, and so is a singlet where that lowers it. Each species has the spin that is lowest in ωB97M-V, which is the main method. ωB97M(2) is a double hybrid.", "CCSD(T)": "On restricted Hartree–Fock orbitals, in x2c-TZVPPall, plus MP2's change on going to x2c-QZVPPall with added diffuse functions. Hf to Hg instead have cc-pwCVTZ-PP and cc-pwCVQZ-PP, with core potentials. The valence is correlated, with any shells just under it, and the rest is frozen. It isn't extrapolated to a complete basis.", "thermal_terms": "An ideal gas at 1 bar, of rigid rotors with PBE0-D3(BJ)'s unscaled harmonic vibrations. The entropy of modes under about 100 cm⁻¹ is damped by Grimme's formula. Only one conformer counts, so entropies and free energies of floppy molecules are rough. All the methods share these terms, and the spin–orbit shift.", "charges_and_bond_orders": "Intrinsic charges and spin populations come from the DFT code's own form of intrinsic atomic orbitals, and bond orders are Wiberg–Mayer indices in similar orbitals.", "spin_orbit_coupling": "Only degenerate radicals' first-order lowering is counted, from their PBE0 orbitals, or for a free atom from the DFT code's built-in PBE atom."}, "check_against_measurements": "This reaction counts as unchecked, as the check had too few cases like it. On 16 measured enthalpies of reductive elimination (of H2, CH4, SiH4 or a halogen, mostly from groups 13 and 14), ωB97M-V is off by a mean of 11 kJ/mol (3.7%), and passes the marks that were set beforehand.", "check_of_the_search": "Of 139 random reactions that were searched again, with 2.5 times the effort and other random starts, 0 of 263 species and 2 of 32 saddles came out over 4 kJ/mol lower. The largest fall in a barrier was 41 kJ/mol (13%). The reaction enthalpies moved by a mean of 0.1 kJ/mol (0.04%). That leaves out 1 whose repeat hadn't ended.", "products_less_reactants": {"enthalpy_at_298_K_kJ_per_mol": {"ωB97M-V": 309.7, "PBE0-D3(BJ)": 317.7, "r²SCAN-D4": 332.3, "ωB97M(2)": 315.6, "CCSD(T)": 313.6}, "agreement": "The 5 values agree on its sign. They span 23 kJ/mol, or 7% of ωB97M-V's.", "its_parts_kJ_per_mol": {"ωB97M-V electronic energy": 315.1, "spin–orbit shift": 0.0, "PBE0-D3(BJ) zero-point energy": -9.8, "heating to 298 K": 4.4}, "PBE0-D3(BJ)_entropy_at_298_K_J_per_mol_K": 153, "ωB97M-V_Gibbs_energy_at_1_bar_kJ_per_mol": {"298 K": 264, "500 K": 232, "700 K": 200}, "D3(BJ)_dispersion's_part_of_PBE0's_value_kJ_per_mol": 6.1}, "barrier": {"path": "One step, in the reactant's spin, in which a hydrogen moves from the centre to the ligand, which leaves. No other mechanism was searched, and one may be faster.", "search": "It's the lowest found in 24 tries with the learned potential OrbMol-v2, refined in PBE0-D3(BJ). It was followed downhill to both sides in PBE0-D3(BJ) too.", "check_against_measurements": "This reaction counts as unchecked, as the check had too few cases like it. A check on 9 measured activation energies (of β-hydride elimination from alkyls of B, Al and Ga, and of the decay of SiH4, Si2H6 and GeH4) missed its marks, as only 5 gave a saddle in PBE0. With ωB97M-V added for such saddles, 9 of the same cases give one, and ωB97M-V is off by a mean of 10 kJ/mol (6.3%), and most on Si2H6, whose saddle lies under its products. Its changes between like molecules are 83% off, and too few are clear for a verdict.", "from_the_separate_reactants_to_the_saddle_without_tunnelling": {"enthalpy_at_298_K_kJ_per_mol": {"ωB97M-V": 315.1, "PBE0-D3(BJ)": 303.2, "r²SCAN-D4": 299.6, "ωB97M(2)": 320.0, "CCSD(T)": 319.4}, "agreement": "The 5 values agree on its sign. They span 20 kJ/mol, or 6% of ωB97M-V's.", "its_parts_kJ_per_mol": {"ωB97M-V electronic energy": 324.9, "spin–orbit shift": 0.0, "PBE0-D3(BJ) zero-point energy": -9.6, "heating to 298 K": -0.1}, "PBE0-D3(BJ)_entropy_at_298_K_J_per_mol_K": 4, "ωB97M-V_Gibbs_energy_at_1_bar_kJ_per_mol": {"298 K": 314, "500 K": 313, "700 K": 311}, "D3(BJ)_dispersion's_part_of_PBE0's_value_kJ_per_mol": -0.4}, "saddle_in_PBE0-D3(BJ)": {"imaginary_wavenumber_cm⁻¹": 1529, "breaking": [{"bond": "Si–H", "length_Å": 1.624, "order": 0.59}, {"bond": "Si–O", "length_Å": 1.867, "order": 0.69}], "forming": [{"bond": "O–H", "length_Å": 1.261, "order": 0.34}], "moving_hydrogen's_intrinsic_charge_e": 0.22, "centre's_intrinsic_charge_e": 0.36, "atoms_Å": "Si 0.000 0.000 0.000; H -0.282 -0.927 -1.141; H 0.178 1.611 -0.113; H 0.881 -0.812 0.901; C 3.131 2.660 -0.543; C 2.433 1.432 -0.020; O 1.209 1.224 -0.726; H 3.339 2.562 -1.609; H 2.516 3.549 -0.392; H 4.077 2.806 -0.018; H 3.039 0.531 -0.156; H 2.225 1.526 1.052"}}, "rates": {"method": "Transition-state theory for this one path, with no tunnelling or recrossing. It's capped where the step or its reverse would outrun the collisions of hard spheres 5 Å across. It's the forward rate alone, in the high-pressure limit, so a small molecule at a reactor's pressure can be far slower, and a surface far faster. The rates aren't checked against measurements, and an error of 10 kJ/mol changes one 8-fold at 300 °C. The methods share their entropies, whose error can be tenfold too, and isn't in the spread.", "200 °C": {"log10_of_the_rate_per_s": {"ωB97M-V": -21.5, "PBE0-D3(BJ)": -20.2, "r²SCAN-D4": -19.8, "ωB97M(2)": -22.1, "CCSD(T)": -22.0}, "spread_across_methods_in_powers_of_ten": 2.3, "in_ωB97M-V": {"set_by": "the saddle", "ΔH_kJ_per_mol": 315, "log10_of_the_prefactor_of_exp(−ΔH/RT)_per_s": 13.2}}, "300 °C": {"log10_of_the_rate_per_s": {"ωB97M-V": -15.4, "PBE0-D3(BJ)": -14.3, "r²SCAN-D4": -14.0, "ωB97M(2)": -15.8, "CCSD(T)": -15.8}, "spread_across_methods_in_powers_of_ten": 1.9, "in_ωB97M-V": {"set_by": "the saddle", "ΔH_kJ_per_mol": 315, "log10_of_the_prefactor_of_exp(−ΔH/RT)_per_s": 13.3}}, "400 °C": {"log10_of_the_rate_per_s": {"ωB97M-V": -11.0, "PBE0-D3(BJ)": -10.1, "r²SCAN-D4": -9.8, "ωB97M(2)": -11.4, "CCSD(T)": -11.4}, "spread_across_methods_in_powers_of_ten": 1.6, "in_ωB97M-V": {"set_by": "the saddle", "ΔH_kJ_per_mol": 314, "log10_of_the_prefactor_of_exp(−ΔH/RT)_per_s": 13.4}}}, "species": [{"species": "SiH3(OEt)", "name": "ethoxysilane", "formula": "C2H8OSi", "spin": "singlet", "starts_relaxed": {"by the learned potential": 24, "by DFT, until clearly higher": 2}, "in_PBE0-D3(BJ)": {"bonds_to_the_centre": [{"ligand": "H", "count": 1, "distances_Å": {"Si–H": 1.479}, "bond_order": 0.95, "relaxed_force_constant_N_per_m": 290, "ligand's_intrinsic_charge_e": -0.13}, {"ligand": "H", "count": 2, "distances_Å": {"Si–H": 1.489}, "bond_order": 0.91, "relaxed_force_constant_N_per_m": 276, "ligand's_intrinsic_charge_e": -0.16}, {"ligand": "OEt", "count": 1, "distances_Å": {"Si–O": 1.642}, "bond_order": 0.79, "relaxed_force_constant_N_per_m": 470, "ligand's_intrinsic_charge_e": -0.45}], "angles_degrees": {"H–Si–H": [108, 110], "H–Si–O": [107, 111]}, "centre's_charge_e": {"intrinsic": 0.91, "Bader": 2.86}, "dipole_moment_D": 1.12, "highest_filled_level_eV": -8.11, "orbital_gap_eV": 7.93, "zero_point_energy_kJ_per_mol": 250.7, "entropy_at_298_K_J_per_mol_K": 325, "strongest_harmonic_infrared_bands_[cm⁻¹,km/mol]": [[950, 127], [983, 171], [1154, 235], [2196, 240], [2253, 104]], "atoms_Å": "Si 0.000 0.000 0.000; H -1.340 -0.482 -0.400; H 0.395 -0.595 1.307; H 1.016 -0.402 -1.012; C 0.594 3.884 0.494; C 1.006 2.434 0.476; O -0.103 1.635 0.109; H 0.242 4.193 -0.491; H -0.212 4.043 1.212; H 1.439 4.516 0.775; H 1.826 2.281 -0.238; H 1.372 2.130 1.465"}}, {"species": "SiH2", "name": "silylene", "formula": "H2Si", "spin": "singlet", "spins_tried": ["singlet", "triplet"], "starts_relaxed": {"by the learned potential": 14, "by DFT, until clearly higher": 6}, "in_PBE0-D3(BJ)": {"bonds_to_the_centre": [{"ligand": "H", "count": 2, "distances_Å": {"Si–H": 1.525}, "bond_order": 0.98, "relaxed_force_constant_N_per_m": 239, "ligand's_intrinsic_charge_e": -0.12}], "angles_degrees": {"H–Si–H": [91]}, "centre's_charge_e": {"intrinsic": 0.23, "Bader": 1.36}, "dipole_moment_D": 0.16, "highest_filled_level_eV": -6.89, "orbital_gap_eV": 3.77, "zero_point_energy_kJ_per_mol": 30.5, "entropy_at_298_K_J_per_mol_K": 208, "strongest_harmonic_infrared_bands_[cm⁻¹,km/mol]": [[1009, 74], [2042, 479]], "atoms_Å": "Si 0.000 0.000 0.000; H -1.239 -0.856 0.246; H 0.580 -1.053 -0.939"}}, {"species": "EtOH", "name": "ethanol", "formula": "C2H6O", "smiles": "CCO", "spin": "singlet"}], "run_times": ["search over shapes, conformers and spins, with the learned potential OrbMol-v2, 3 runs (3 to 12 atoms): 11 to 52 s each on 4 vCPUs (AMD EPYC).", "PBE0-D3(BJ) relaxations and vibrations, in the DFT code, 3 runs (3 to 12 atoms): 13 to 27 s each on 4 vCPUs (AMD EPYC, Intel Xeon).", "single points in four functionals, with PBE0's charges and bond orders, in the DFT code, 4 runs (3 to 12 atoms): 11 to 80 s each on 4 vCPUs (AMD EPYC).", "CCSD(T) in a triple-zeta basis, and MP2 in a quadruple-zeta one, in the DFT code, 3 runs (9 to 12 atoms): 7 to 43 s each on 8 vCPUs (AMD EPYC).", "CCSD(T) in a triple-zeta basis, and MP2 in a quadruple-zeta one, in the DFT code (3 atoms): 5 s on 4 vCPUs (AMD EPYC).", "search for the saddle point, with the learned potential OrbMol-v2 (12 atoms): 124 s on 4 vCPUs (AMD EPYC).", "PBE0-D3(BJ) saddle search and vibrations, in the DFT code (12 atoms): 157 s on 4 vCPUs (AMD EPYC)."]}